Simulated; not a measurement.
{"formula": "Pb4O2SCl2", "space_group": "C2/m", "property": "band gap", "method": {"name": "HSE06, without phonons or spin–orbit coupling, but for the values that name the coupling", "program": "dft", "known_error": "In our tests on ten halides of Tl or Pb, HSE06 without spin–orbit coupling missed the measured gap by 0.3 eV on average, either way."}, "notes": ["The change that spin–orbit coupling makes to the gap is from HSE06 made self-consistent with it.", "In our tests on five halides of Tl or Pb, HSE06's gap with the coupling was 0.4 to 1.0 eV narrower than the measured one.", "Coordinates of k are in the reciprocal axes of the conventional cell."], "structure": {"cell": {"a": 15.657, "b": 3.953, "c": 7.383, "beta": 109.19}, "sites": [["Pb", "4i", 0.213, 0, 0.1721], ["Pb", "4i", 0.4628, 0, 0.2383], ["O", "4i", 0.3226, 0, 0.0239], ["S", "2a", 0, 0, 0], ["Cl", "4i", 0.1309, 0, 0.5739]], "relaxed_in": "r²SCAN+rVV10", "starting_structure": "a calculated one from the Alexandria database"}, "values": {"band_gap_eV": 2.33, "gap_type": "indirect", "valence_top_at": "zone-boundary point k = (1, 0, 0)", "conduction_bottom_at": "Γ", "least_direct_gap_eV": 2.41, "least_direct_gap_at": "Γ", "band_gap_with_spin_orbit_eV": 2.08, "least_direct_gap_with_spin_orbit_eV": 2.16}, "ground_state": {"method": "r²SCAN+rVV10", "program": "dft", "energy_above_hull_meV_per_atom": 7, "band_gap_eV": 1.98, "band_gap_with_spin_orbit_eV": 1.72, "magnetic_order": "none"}, "run_times": {"this_property": ["HSE06 single point with band energies, 2 runs (9 atoms): 9 s (30 k-points, bands at 1 k-point) and 34 s (48 k-points, bands at 3 k-points) on 16 vCPUs (Intel Xeon).", "HSE06+SOC single point with band energies (9 atoms, 30 k-points, bands at 1 k-point): 38 s on 16 vCPUs (AMD EPYC).", "Together these used 22 vCPU-minutes."]}}